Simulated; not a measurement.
{"formula": "Cs2Rb3Cl5", "space_group": "C2/m", "property": "effective masses", "method": {"name": "r²SCAN+rVV10 without spin–orbit coupling or phonons, as the bare bands' conductivity masses, averaged over each edge's carriers at 300 K", "program": "The DFT code and BoltzTraP2 26.3.1", "known_error": "We have no test on bands as narrow as its holes', whose masses depend strongly on the functional, and whose real carriers often hop as small polarons, while in our tests the electrons' masses of 12 semiconductors were 8% off HSE06's."}, "notes": ["A carrier's mass is the harmonic mean over directions.", "The distance to the next band is the least at one k-point, among the states within 0.1 eV of the edge.", "The remaining notes are on the crystal's structure and ground state.", "The gap of a halide in r²SCAN+rVV10 is typically 25 to 35% too narrow, by our tests."], "structure": {"cell": {"a": 17.047, "b": 4.549, "c": 12.175, "beta": 126.64}, "sites": [["Cs", "4i", 0.1709, 0, 0.7696], ["Rb", "2a", 0, 0, 0], ["Rb", "4i", 0.3865, 0, 0.6259], ["Cl", "2d", 0, 0.5, 0.5], ["Cl", "4i", 0.2068, 0, 0.3043], ["Cl", "4i", 0.4037, 0, 0.0841]], "relaxed_in": "r²SCAN+rVV10", "starting_structure": "a calculated one from the Alexandria database"}, "values": {"electron_mass_mₑ": 0.47, "electron_masses_by_direction_mₑ": {"along b": 0.43, "at 5° from a": 0.49, "at 5° from the normal to the ab plane": 0.5}, "electron_density_of_states_mass_mₑ": 0.47, "effective_density_of_conduction_states_at_300_K_per_cm3": 8e+18, "conduction_bottom_at": "Γ", "distance_to_the_next_conduction_band_eV": 1.04, "hole_mass_mₑ": 6.3, "hole_masses_by_direction_mₑ": {"at 16° from the normal to the ab plane": 2.9, "along b": 15, "at 16° from a": 15}, "hole_density_of_states_mass_mₑ": 6.3, "effective_density_of_valence_states_at_300_K_per_cm3": 3.9e+20, "valence_top_at": "Γ", "distance_to_the_next_valence_band_eV": 0.0}, "ground_state": {"method": "r²SCAN+rVV10", "program": "dft", "energy_above_hull_meV_per_atom": 54, "magnetic_order": "none"}, "run_times": {"this_property": ["r²SCAN+rVV10 single point with band energies, 5 runs (10 atoms, 30 k-points): from 6 s (bands at 43 k-points) to 23 s (bands at 320 k-points) on 16 vCPUs (Intel Xeon), summing to 79 s.", "r²SCAN+rVV10 single point with band energies (10 atoms, 30 k-points, bands at 5 k-points): 13 s on 4 vCPUs (Intel Xeon).", "BoltzTraP2, band interpolation and Boltzmann transport (10 atoms, 12 bands, 396 irreducible k-points): 20 s on 4 vCPUs (AMD EPYC).", "Together these used 23 vCPU-minutes."]}}